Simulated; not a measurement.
{"formula": "Mg2V2O7", "space_group": "P-1", "property": "lattice thermal conductivity", "of": {"temperature_K": 600}, "method": {"name": "the phonons' Boltzmann equation with three-phonon, four-phonon and isotope scattering, and wave-like tunnelling between branches, on forces from r²SCAN", "program": "The DFT code, phono3py 4.13 and FourPhonon 1.3, with our own scripts for the force constants", "known_error": "In our tests near 300 K, some in PBEsol, crystals that were too anharmonic for this method or had imaginary modes came out at 0.3 to 4 times the measured value."}, "notes": ["Wavevectors q are in the reciprocal axes of the conventional cell.", "The remaining notes are on the crystal's structure and ground state.", "A real form can lie above another if it is made at high pressure or temperature. DFT can also misrank two forms, as r²SCAN puts rutile above anatase, and hcp Co above bcc.", "In our tests on thirteen oxides of pentavalent V, the gap in r²SCAN was from 13% narrower than the measured one to 30% wider, and more often wider."], "caution": "Some of these results are doubtful; see the notes after them.", "values": {"conductivity_W_per_m_K": null}, "structure": {"cell": {"a": 4.93, "b": 5.407, "c": 10.593, "alpha": 101.01, "beta": 102.38, "gamma": 98.56}, "sites": [["Mg", "2i", 0.012, 0.2896, 0.084], ["Mg", "2i", 0.0738, 0.2869, 0.5832], ["V", "2i", 0.3575, 0.2905, 0.8634], ["V", "2i", 0.4621, 0.1524, 0.3598], ["O", "2i", 0.1325, 0.4599, 0.7863], ["O", "2i", 0.1925, 0.0784, 0.933], ["O", "2i", 0.2095, 0.0543, 0.4379], ["O", "2i", 0.2642, 0.6147, 0.5402], ["O", "2i", 0.2929, 0.5813, 0.0449], ["O", "2i", 0.317, 0.2636, 0.2345], ["O", "2i", 0.3981, 0.1193, 0.7096]], "relaxed_in": "r²SCAN", "starting_structure": "a measured one from the Crystallography Open Database"}, "ground_state": {"method": "r²SCAN", "program": "dft", "energy_above_hull_meV_per_atom": 9, "magnetic_order": "none"}, "notes_on_the_results": {"notes": ["The conductivity isn't settled, since at 600 K the calculated widths of its phonons are on average 8.7% of their frequencies, and we trust this perturbation theory only up to 8%. The fitted force constants give no imaginary phonon.", "The solution itself came to 1.79 W/(m K), as a mean over directions. That and the figures below may be far off, and count as no values. In our tests, crystals that were too anharmonic mostly came out at 0.4 to 0.9 times their measured conductivities, but CuI at 4 times. The force constants were fitted to the forces in 142 randomly displaced supercells, with Born charges found by perturbation theory with r²SCAN.", "By direction, the solution came to 1.83 W/(m K) along a, 1.77 along b and 1.71 along c, and its principal values are 1.69, 1.71 and 1.97. The lowest lies 46° from a.", "The heat capacity is 3.10 MJ/(m³ K). In displacements as large as classical thermal motion's, the cubic forces are 21% of the harmonic ones. The strongest bonds set that figure, which says little of a loosely held atom. Over all the modes, most of which carry little heat, the phonons' widths are on average 8.7% of their frequencies. Four-phonon collisions make 26% of the scattering of those that carry the heat.", "Half of the heat is carried by phonons below 90 cm⁻¹, and nine tenths below 707, in a spectrum that reaches 1048 and whose widest gap runs from 550 to 679. Half is carried by free paths of over 2.0 nm, in modes that hold 1.4% of the heat capacity. Half is carried by phonons that are faster than 3.0 km/s, and half by those that live longer than 0.71 ps. These medians follow whichever modes still carry the heat, so more scattering can raise them.", "By frequency, in steps of 100 cm⁻¹ from zero, the shares of the heat are 55, 17, 9, 6, 2, 0, 0, 3 and 3%, with 4% above 900. By branch, counted from the lowest at each wavevector, the first 6 carry 14, 26, 10, 7, 3 and 2%, and the other 60 together 39%.", "These are the 8 modes with the largest shares of the heat on this mesh of 315 wavevectors, each with its number of equivalent wavevectors, its frequency, speed and lifetime, and their joint share: branch 1 at q = (1/9, 0, 0), ×2, 29 cm⁻¹, 3.8 km/s, 8.8 ps, 2.8%; branch 3 at q = (1/9, 0, 0), ×2, 58 cm⁻¹, 6.9 km/s, 2.2 ps, 2.3%; branch 2 at q = (1/9, −1/7, 0), ×2, 40 cm⁻¹, 3.7 km/s, 6.6 ps, 2.1%; branch 2 at q = (0, 0, 1/5), ×2, 26 cm⁻¹, 3.9 km/s, 7.7 ps, 2.1%; branch 2 at q = (1/9, 0, −1/5), ×2, 35 cm⁻¹, 3.8 km/s, 6.7 ps, 2.1%; branch 2 at q = (0, 1/7, 0), ×2, 37 cm⁻¹, 4.0 km/s, 4.4 ps, 1.9%; branch 2 at q = (1/9, 0, 0), ×2, 32 cm⁻¹, 4.0 km/s, 5.1 ps, 1.9%; branch 1 at q = (0, 1/7, −1/5), ×2, 37 cm⁻¹, 3.6 km/s, 5.7 ps, 1.8%. The modes nearest Γ also stand for the longer waves that the mesh misses, so their shares, and those of the lowest frequencies, depend on the mesh. The four-phonon rates are sampled at random, so the lifetime and share of a mode that is scattered mostly that way can be far off.", "It would be 19% higher without four-phonon scattering, the same with one isotope of each element, and the same by relaxation times, which treat every collision as resisting the flow. Tunnelling between modes gives 56% of it, or 1.0 W/(m K), which is left out of the shares of the heat above. Tunnelling isn't calculated again for any figure in grains, with one isotope or without four-phonon scattering. Our own correction for the longest sound waves, which phono3py's mesh samples poorly, gives 6% of the conductivity. In grains of 100 nm, whose walls scatter every phonon, it is 1.73 W/(m K), or 97% as much.", "At 600 K its phonons are strongly damped. Heat then also shifts their frequencies, which is left out, and can change the value by a third or more.", "A separate calculation of its harmonic spectrum, by frozen waves, found no imaginary mode at its own wavevectors.", "The remaining notes are on the crystal's structure and ground state.", "The crystal lies 9 meV per atom above another structure of this formula, a measured one (COD 9009746) in space group P2_1/c."]}, "run_times": {"this_property": ["Drawing of randomly displaced supercells: 4 s on 4 vCPUs (AMD EPYC).", "r²SCAN single point, 128 runs: from 8 s (66 atoms, 6 k-points) to 39 s (110 atoms, 6 k-points) on 16 vCPUs, summing to 34 min.", "r²SCAN single point, 18 runs: from 14 s to 20 s (both of those: 66 atoms, 4 k-points) on 4 vCPUs (AMD EPYC), summing to 5.0 min.", "r²SCAN DFPT permittivity and Born charges with their ground state (22 atoms, 40 k-points, further k-points of its own for the field's response): 9 s on 16 vCPUs (AMD EPYC).", "phono3py and FourPhonon, phonon Boltzmann transport with three-phonon scattering and randomly sampled four-phonon processes, after a fit of force constants to given forces (22 atoms, 315 three-phonon q-points): 19 min on 16 vCPUs (AMD EPYC).", "Together these used 14 vCPU-hours."]}}